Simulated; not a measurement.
{"formula": "KNa2YSi6O15", "space_group": "Imma", "property": "point defect", "of": {"defect": "Na on K's site"}, "method": {"name": "HSE06 supercell at one k-point, with the atoms held where r²SCAN left them after a search in PBEsol, and corrected for its size", "program": "VASP 6.6.1, with our DFT code for the band gap and the permittivities, and pydefect 0.10.1 for the correction", "known_error": "This sort of defect wasn't checked systematically, but donors' levels deeper than 0.1 eV were 0.3 eV from measured ones on average, and anion vacancies' 0.5 eV; it binds localised holes less deeply than our study in r²SCAN, by up to 2 eV in the widest gaps."}, "notes": ["Charges from +2 to −2 were calculated, in a supercell of 100 atoms whose images lie 10.1 Å apart. There, at one mean-value k-point, away from Γ, VASP relaxed 16 defect structures with PBEsol, and then, with r²SCAN, the best at each charge that the defect held. A relaxation stops, often at its first step in the second functional, once it is predicted to gain under 4 meV more in the first or 8 meV in the second, and that gain is counted. One that runs out of steps may have up to 50 meV left. The size correction (after Kumagai and Oba) uses a static permittivity of 5.8 to 7.6 by axis.", "An electron that might trap itself beside it wasn't sought.", "The remaining notes are on the crystal's structure and ground state.", "The gap in r²SCAN is typically 20 to 30% too narrow, by our tests."], "caution": "Some of these results are doubtful; see the notes after them.", "values": {"stable_charges": null, "transition_levels": null}, "structure": {"cell": {"a": 8.567, "b": 14.973, "c": 10.611}, "sites": [["K", "4e", 0, 0.25, 0.1803], ["Na", "8g", 0.25, 0.508, 0.25], ["Y", "4a", 0, 0, 0], ["Si", "8h", 0, 0.15, 0.7154], ["Si", "16j", 0.1722, 0.1456, 0.4686], ["O", "4e", 0, 0.25, 0.7749], ["O", "8h", 0, 0.0724, 0.8163], ["O", "8h", 0, 0.1202, 0.408], ["O", "8i", 0.2043, 0.25, 0.429], ["O", "16j", 0.1526, 0.1391, 0.6218], ["O", "16j", 0.1906, 0.0862, 0.0847]], "relaxed_in": "r²SCAN", "starting_structure": "a calculated one from the Materials Project"}, "ground_state": {"method": "r²SCAN", "program": "our DFT code", "energy_above_hull_meV_per_atom": 0, "magnetic_order": "none"}, "notes_on_the_results": {"notes": ["VASP then ran HSE06 on two of the defect's structures and on the perfect cell, with the atoms held. Those are the states that were stable in r²SCAN or might become so, and the hybrid hasn't tested any other charge. The valence-band top is the perfect cell's highest level, moved by r²SCAN's step from its k-point to the true top, and the gap of 6.7 eV is HSE06's by our DFT code.", "Its levels in HSE06 aren't settled, since the study in r²SCAN, with self-interaction taken out, traps a hole on it, and the hybrid binds it less than that study does, and by under 0.6 eV if at all, on a structure from that study.", "Counting from the valence-band top, the study from r²SCAN's energies, in the same gap, has (+1/0) at 1.28 eV. That study's energy at a charge of +1 isn't plain r²SCAN's, whose self-interaction tends to spread a carrier. The trapped hole's energy is taken from its orbital, as calculated in the same structure without that carrier.", "These further numbers aren't settled. By HSE06's own states, at +1 and 0, (+1/0) lies 0.18 eV above the valence-band top."]}, "run_times": {"this_property": ["Our DFT code, r²SCAN single point (50 atoms, 16 k-points): 23 s on 4 vCPUs (AMD EPYC).", "Our DFT code, HSE06 single point with band energies (50 atoms, 16 k-points, bands at 2 k-points): 3.1 min on 32 vCPUs (AMD EPYC).", "Our DFT code, r²SCAN single point with band energies (50 atoms, 36 k-points, bands at 4 k-points): 26 s on 16 vCPUs (AMD EPYC).", "Our DFT code, r²SCAN DFPT Γ-point phonons, permittivity and Born charges with their ground state (50 atoms, 16 k-points, further k-points of its own for the field's response): 2.2 min on 16 vCPUs (AMD EPYC).", "pydefect, finite-size charge corrections, 24 runs: 2 to 7 s each on 4 vCPUs (AMD EPYC), summing to 81 s.", "Its runs, timed or not, include those on the perfect crystal, and the semilocal search for the defect's structures."]}}